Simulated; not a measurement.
{"formula": "Co2TiIn", "space_group": "Fm-3m", "property": "relaxed structure and formation energy", "method": {"name": "r²SCAN", "program": "dft", "known_error": "On magnetic metals in our tests, it missed measured formation enthalpies by 0.08 eV per atom and volumes by 2% on average. Its competing phases and elements may have used one too. Put on one zero, their energies agreed within 0.13 meV per atom in nine of ten, but about one magnetic run in fifty ended in another state."}, "notes": ["A learned potential took the relaxation's first steps, and DFT finished it. No distortion of lower symmetry was looked for, except any that an order of spins or orbitals brings, so the crystal may be unstable against one.", "The hull is built from a list of measured and predicted phases of these elements, in the same method. Most of those were relaxed by a learned potential and then loosely by DFT, which in a few left the potential's cell as it was.", "In our tests the cohesive energies of 22 transition metals missed by 0.4 eV per atom on average, and a compound carries its elements' errors in proportion.", "The states at the Fermi level are averaged over about 0.1 eV.", "Our list of phases has no other structure of this formula, so none was compared.", "The relaxed crystal is itself among the listed phases, one from the Materials Project.", "r²SCAN puts the magnetic metals Cr, Fe and Co too low in energy beside many of their compounds, so one that has been made can seem unstable, most of all where that element is among its competing phases. In our tests, the formation energies of CoSb, Co₂P, Zr₂Co, HfCo₂, FeGe, FeSi and Cr₃Si lay about 0.1 to 0.2 eV per atom above measured ones, but those of Pt's alloys with Cr or Fe (CrPt₃, FePt, FePt₃ and Fe₃Pt) lay about as far below.", "r²SCAN can give a metal moments that are too large, or that the real one lacks, and can choose the wrong order."], "caution": "Some of these results are doubtful; see the notes after them.", "structure": {"cell": {"a": 6.079}, "sites": [["Co", "8c", 0.25, 0.25, 0.25], ["Ti", "4a", 0, 0, 0], ["In", "4b", 0.5, 0.5, 0.5]], "relaxed_in": "r²SCAN", "before_relaxation": {"source": "a calculated one from the Open Quantum Materials Database", "space_group": "Fm-3m", "cell": {"a": 6.058}, "sites": [["Co", "8c", 0.25, 0.25, 0.25], ["Ti", "4a", 0, 0, 0], ["In", "4b", 0.5, 0.5, 0.5]]}}, "values": {"formation_energy_eV_per_atom": -0.267, "energy_above_hull_meV_per_atom": 0, "cohesive_energy_eV_per_atom": 4.4, "band_gap_eV": 0.0, "states_at_fermi_level_per_eV_per_atom": 0.29, "unenhanced_sommerfeld_coefficient_mJ_per_K2_per_mol_of_atoms": 0.7, "density_g_per_cm3": 8.3, "volume_Å3_per_atom": 14.04, "magnetic_order": "antiferromagnetic", "kind_of_order_is_decided_in_this_method": true, "net_moment_μB_per_formula_unit": 0.0, "dimensions_of_bonding": 3, "is_polar": false, "nearest_neighbours_Å": {"Co–In": 2.63, "Co–Ti": 2.63}, "neighbours": {"Co": "4 Ti at 2.63 Å, 4 In at 2.63 Å and 6 Co at 3.04 Å", "Ti": "8 Co at 2.63 Å and 6 In at 3.04 Å", "In": "8 Co at 2.63 Å and 6 Ti at 3.04 Å"}, "lowest_mixture_of_other_formulas": [{"formula": "Ti3Co4In", "space_group": "R-3m", "share_of_atoms": 0.667, "formation_energy_eV_per_atom": -0.358, "structure_is_by_analogy": true}, {"formula": "CoIn3", "space_group": "P4_2/mnm", "share_of_atoms": 0.222, "formation_energy_eV_per_atom": -0.011, "structure_is_from": "the Materials Project"}, {"formula": "Co", "share_of_atoms": 0.111}], "energy_above_that_mixture_meV_per_atom": -25}, "notes_on_the_results": {"notes": ["The formation energy is relative to ferromagnetic fcc Co (lower in r²SCAN than its usual form), ω-Ti (lower in r²SCAN than its usual form) and tetragonal In.", "In its magnetic order, a distortion strains the crystal by up to 2.2%, which is averaged out in the structure that is given."]}, "run_times": {"relaxation_and_ground_state": ["The learned potential PET-OMat, first guess at the structure, which DFT may not use (4 atoms): 14 s on 4 vCPUs (AMD EPYC).", "r²SCAN single point, 2 runs (4 atoms, spin-polarised): 8 s (6×6×6 k-mesh) and 14 s (9×9×9 k-mesh, light settings) on 4 vCPUs (AMD EPYC).", "r²SCAN relaxation (4 atoms, 9×9×9 k-mesh, spin-polarised, 4 steps): 10 s on 4 vCPUs (AMD EPYC).", "r²SCAN relaxation, 2 runs (spin-polarised): 11 s (4 atoms, 16×16×16 k-mesh, 4 steps) and 12 s (8 atoms, 360 k-points, 5 steps) on 16 vCPUs (AMD EPYC).", "r²SCAN single point, 11 runs: from 5 s (4 atoms, 9×9×9 k-mesh, light settings) to 24 s (8 atoms, 768 k-points, spin-polarised) on 4 vCPUs (AMD EPYC), summing to 2.3 min.", "r²SCAN single point with band energies (8 atoms, 768 k-points, bands at 193 k-points, spin-polarised): 13 s on 16 vCPUs (Intel Xeon).", "Together these used 22 vCPU-minutes."]}}